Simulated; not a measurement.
{"material": "A free film of hexagonal (P-3m1) La2O3 with (0001) faces, 4 layers of cations thick, in a 2×2 cell, at its crystal's own lattice, with 1 × (3 O replaced by 2 N) on each face of the cell", "series": ["A free film of hexagonal (P-3m1) La2O3 with (0001) faces, 4 layers of cations thick, in a 2×2 cell, at its crystal's own lattice, with both faces ended alike. What changes is the ending."], "method": "Plane-wave PAW DFT in VASP 6.6.1, with static nuclei and a 600 eV cutoff, on a neutral periodic film of La16O18N4 with 14 Å of vacuum and a dipole correction. It was cut from the crystal's r²SCAN+rVV10 structure (indexed on a cell of 3.927, 3.927 and 6.079 Å at 90.0°, 90.0° and 120.0°), with a face of 7.855 × 7.855 Å at 60.0°. Energies are on a 1×2 k-mesh that is shifted off Γ. Levels are on a 2×2 one with Γ, which can miss a band's edge, and so are HSE06's energies, as differences from r²SCAN+rVV10's. One-shot HSE06 is HSE06's energy and levels on r²SCAN+rVV10's orbitals, without self-consistency. There is no vibrational energy, substrate or electrode. The learned potential PET-MAD, with an electrostatic term of ours, relaxed 668 arrangements of a face on 1 cut of the crystal, with the inside held, and then 48 whole films. With its steps, r²SCAN+rVV10 relaxed 2 structures, and this is the lowest that keeps the phase. The others ended +0.02 eV from it. No larger cell was searched, and no other phase unless the film fell into it. Its cations were cut only as they can be in the face's smallest cell. Every atom was free, with no symmetry. The other functionals' values are single points on that structure and on its crystal's. By our own marks, a film keeps its phase if at most a twentieth of its middle layers' bonds break, as few are new, and as vectors they lie within 0.35 Å of the crystal's on average. A bond that moves by over 1.2 Å counts as broken.", "known_errors": ["We have no measured energy for this sort of ending.", "The crystals' ionisation energies in HSE06, one-shot or self-consistent, against 9 from photoemission on oxides and GaN: 7% off on average (our mark is 10%), and 3 are too large in size; the changes between them are 71% off (mark 50%), and 24 of 27 go the right way. This missed our marks.", "A search with twice the effort, from another seed, found a lower form, by over 0.02 J/m², in 3 of 34 films with an ending or moved ions that keep their phase. The largest gain was 0.09 J/m², or 8% of their mean surface energy.", "The records give the forms so found, but a film with no such start may have missed as much.", "In PBEsol, Quantum ESPRESSO's energies for each area differ from VASP's by 1.1% on average, in 82 of our bare films.", "On average over the 28 of our bare La2O3 films that had both, one-shot HSE06 differs from self-consistent HSE06 by 0.1% in the energy for each area, +0.13 eV (+2.4%) in the ionisation energy and +0.15 eV (+3.5%) in the gap."], "thickness_at_the_crystal's_density_nm": 1.22, "r²SCAN+rVV10_phase": "Of the 80 bonds that its middle has as cut, it has broken 0, and it has made 0 new. As vectors they lie 0.19 Å from the crystal's. The coordination there is 5.5. So it keeps its phase.", "energies": {"about": "The film's energy over that of its crystal and the gases, for the area of its two faces, so it's their mean. The cell takes up 4 NH3 and gives off 6 H2O, as free molecules at 0 K.", "surface_energy_J_per_m2": {"r²SCAN+rVV10": 3.205, "r²SCAN": 2.997, "PBEsol": 2.812, "LDA": 3.111, "one-shot HSE06": 2.805, "HSE06": 2.808, "spread_as_percent_of_the_main_value": 12}, "the_compound's_usual_phase": "hexagonal (P-3m1)", "the_film's_energy_over_that_phase's_crystal_and_the_gases_meV_per_cation": {"r²SCAN+rVV10": 1335.9, "r²SCAN": 1249.3, "PBEsol": 1172.2, "LDA": 1296.8, "one-shot HSE06": 1169.4, "HSE06": 1170.5}, "coverage": "1.87 × (3 O replaced by 2 N) per nm²", "energy_of_the_change_from_the_bare_film_eV": {"for": "each (3 O replaced by 2 N)", "r²SCAN+rVV10": 7.441, "r²SCAN": 7.355, "PBEsol": 6.729, "LDA": 7.151, "one-shot HSE06": 6.946, "HSE06": 6.947, "methods_agree_on_the_sign": "yes"}}, "r²SCAN+rVV10_stress": {"about": "The film's stress beyond its crystal's, as the mean of its two faces. It's positive where a face would shrink, and x is along the cell's first axis.", "surface_stress_N_per_m": {"xx": 1.94, "yy": 2.08, "xy": 0.13}}, "levels_eV": {"the_top's_vacuum_over_the_bottom's": {"r²SCAN+rVV10": 0.0, "r²SCAN": 0.0, "PBEsol": 0.0, "LDA": 0.0, "HSE06": 0.0}, "about_the_edges": "Against the vacuum beside each face. The film's own edges are its last filled and first empty levels, wherever in the film they lie. The crystal's edges are those of the bulk, placed by the mean potential at the middle layers' cations, so they leave out surface states and confinement.", "the_film's_own_edges": {"r²SCAN+rVV10": {"top": {"ionisation_energy": 4.12, "electron_affinity": 2.16}, "bottom": {"ionisation_energy": 4.12, "electron_affinity": 2.16}, "gap": 1.96}, "one-shot HSE06": {"top": {"ionisation_energy": 4.64, "electron_affinity": 1.91}, "bottom": {"ionisation_energy": 4.64, "electron_affinity": 1.91}, "gap": 2.73}, "HSE06": {"top": {"ionisation_energy": 4.55, "electron_affinity": 1.91}, "bottom": {"ionisation_energy": 4.54, "electron_affinity": 1.91}, "gap": 2.63}}, "the_crystal's_edges": {"r²SCAN+rVV10": {"top": {"ionisation_energy": 5.38, "electron_affinity": 1.13}, "bottom": {"ionisation_energy": 5.38, "electron_affinity": 1.13}, "gap": 4.25}, "one-shot HSE06": {"top": {"ionisation_energy": 6.1, "electron_affinity": 0.6}, "bottom": {"ionisation_energy": 6.09, "electron_affinity": 0.6}, "gap": 5.5}, "HSE06": {"top": {"ionisation_energy": 5.94, "electron_affinity": 0.54}, "bottom": {"ionisation_energy": 5.94, "electron_affinity": 0.54}, "gap": 5.4}}, "change_in_the_crystal's_ionisation_energy_from_the_bare_film_as_the_faces'_mean": {"r²SCAN+rVV10": -0.29, "one-shot HSE06": -0.3, "HSE06": -0.35, "methods_agree_on_the_sign": "yes"}}, "r²SCAN+rVV10_structure": {"about": "Coordinations are Hoppe's effective ones, with their weighted bond lengths. An anion's charge is Bader's, with its hydrogens'. A face's anions are those down to 1.2 Å under its outer layer of cations.", "space_group_within_0.05_A": "C2", "its_cut_leaves_two_like_faces": true, "the_crystal": {"coordination": 6.0, "bond_A": 2.45, "bader_charge_e": 2.08, "anions": ["8 O on 4 cations at 2.38 Å, -1.36 e", "4 O on 6 cations at 2.71 Å, -1.43 e"]}, "layers_of_cations_from_the_top": {"coordination": [4.4, 5.5, 5.5, 4.4], "bond_A": [2.425, 2.445, 2.445, 2.425], "bader_charge_e": [1.94, 2.04, 2.04, 1.94]}, "spacings_between_them_A": [2.984, 3.121, 2.984], "their_changes_from_the_crystal's_percent": [0.1, 0.8, 0.1], "each_face's_anions_and_any_foreign_ones_inside": {"top": ["3 O on 3 cations at 2.34 Å, -1.37 e"], "bottom": ["3 O on 3 cations at 2.34 Å, -1.37 e"], "inside": ["4 N on 6 cations at 2.69 Å, -1.75 e"]}, "cell_A": [[7.855, 0.0, 0.0], [3.927, 6.803, 0.0], [0.0, 0.0, 24.8]], "fractional_positions": {"O": "0.3328 0.3287 0.7169; 0.8383 0.3294 0.7157; 0.8296 0.8405 0.7097; 0.4808 0.9964 0.6281; 0.0228 0.9958 0.6269; 0.6672 0.1635 0.5387; 0.6721 0.6670 0.5370; 0.1681 0.1675 0.5357; 0.1636 0.6676 0.5355; 0.8345 0.3337 0.4645; 0.8381 0.8299 0.4643; 0.3300 0.3387 0.4630; 0.3347 0.8301 0.4613; 0.9788 0.0178 0.3731; 0.5221 0.4775 0.3723; 0.1725 0.6690 0.2906; 0.1635 0.1666 0.2842; 0.6693 0.6607 0.2831", "La": "0.6604 0.1778 0.6877; 0.1604 0.6468 0.6824; 0.1565 0.1888 0.6817; 0.6942 0.6474 0.6813; 0.3360 0.8296 0.5661; 0.8353 0.8337 0.5622; 0.3341 0.3341 0.5617; 0.8349 0.3308 0.5617; 0.1674 0.1651 0.4385; 0.6679 0.6660 0.4383; 0.1667 0.6684 0.4377; 0.6662 0.1644 0.4339; 0.3076 0.3400 0.3186; 0.8453 0.3442 0.3183; 0.8418 0.8061 0.3177; 0.3418 0.8373 0.3124", "N": "0.4854 0.5250 0.6326; 0.0073 0.4899 0.6323; 0.9947 0.4956 0.3677; 0.5161 0.0105 0.3671"}}, "run_times": ["a crystal's r²SCAN+rVV10 relaxation in VASP, with steps from PET-MAD (5 atoms): 461 s on 8 vCPUs (AMD EPYC).", "a search of the faces with the learned potential PET-MAD, 5 runs (10 to 38 atoms): 46 to 252 s each on 16 vCPUs (AMD EPYC, Intel Xeon).", "a film's r²SCAN+rVV10 relaxation in VASP, with steps from PET-MAD (10 atoms): 362 s on 8 vCPUs (AMD EPYC).", "a film's r²SCAN+rVV10 relaxation in VASP, with steps from PET-MAD, 2 runs (38 atoms): 1,224 to 1,407 s each on 16 vCPUs (AMD EPYC).", "relaxations with the learned potential PET-MAD (38 atoms): 34 s on 8 vCPUs (AMD EPYC).", "a film's single points in VASP, in r²SCAN+rVV10, r²SCAN, PBEsol and the LDA, with Bader's charges by critic2 (38 atoms): 953 s on 16 vCPUs (AMD EPYC).", "a film's one-shot HSE06 single point in VASP, after one in r²SCAN+rVV10 (38 atoms): 1,069 s on 16 vCPUs (AMD EPYC).", "a film's HSE06 single point in VASP, after one in r²SCAN+rVV10 (38 atoms): 9,339 s on 32 vCPUs (AMD EPYC).", "a crystal's single points in VASP, in r²SCAN+rVV10, r²SCAN, PBEsol and the LDA, with Bader's charges by critic2, 3 runs (5 to 20 atoms): 153 to 705 s each on 8 vCPUs (AMD EPYC).", "a crystal's one-shot HSE06 single point in VASP, after one in r²SCAN+rVV10 (20 atoms): 252 s on 16 vCPUs (AMD EPYC).", "a crystal's HSE06 single point in VASP, after one in r²SCAN+rVV10 (20 atoms): 3,381 s on 32 vCPUs (AMD EPYC).", "a crystal's one-shot HSE06 single point in VASP, after one in r²SCAN+rVV10, 2 runs (5 atoms): 136 to 155 s each on 8 vCPUs (AMD EPYC).", "a crystal's HSE06 single point in VASP, after one in r²SCAN+rVV10, 2 runs (5 atoms): 1,448 to 2,116 s each on 16 vCPUs (AMD EPYC).", "a film's single points in VASP, in r²SCAN+rVV10, r²SCAN, PBEsol and the LDA, with Bader's charges by critic2 (10 atoms): 293 s on 8 vCPUs (AMD EPYC).", "a film's one-shot HSE06 single point in VASP, after one in r²SCAN+rVV10 (10 atoms): 175 s on 8 vCPUs (AMD EPYC).", "a film's HSE06 single point in VASP, after one in r²SCAN+rVV10 (10 atoms): 1,427 s on 16 vCPUs (AMD EPYC).", "a molecule's r²SCAN+rVV10 relaxation in VASP, and its single points in the other functionals, 2 runs (3 to 4 atoms): 344 to 457 s each on 16 vCPUs (AMD EPYC, Intel Xeon)."]}